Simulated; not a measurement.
{"formula": "BaCoF4", "space_group": "Cmc2_1", "property": "the electronic and static permittivities, Born charges and optical vibrations at Γ", "method": {"name": "the dielectric response, starting from the crystal as relaxed in revPBE", "program": "our DFT code", "run_in": "revPBE", "as_run": ["Our DFT code calculated the response to a field and the vibrations at Γ by perturbation theory in revPBE, for the relaxed crystal, in its magnetic order and averaged over that order's domains."], "by_quantity": ["birefringence: revPBE, of the electrons alone, at long wavelengths; in size", "refractive index: revPBE, of the electrons alone, at long wavelengths"], "in_general": "Perturbation theory gives the electronic permittivity and, except in most magnets, the Born charges. Where it can't take the ground state's functional, another stands in. Harmonic vibrations give the ions' part. Against measurements, r²SCAN's electronic permittivity was typically 5% off (HSE06's 2%), at worst 31% high or 66% low, and the top frequency 3%. Across 120 crystals, r²SCAN's static permittivity was typically 4% off below 20, and 21% above. Our DFT code gives the electrons' response and force constants. A repeat uses VASP. Our own scripts take slopes where runs give only forces or Berry phases, impose symmetry and sum rules, find the modes, and apply Gonze and Lee's formulas.", "caveats": ["In our tests r²SCAN's ε∞ was 7% above measurement in GaAs, but 29% in Cu₂O, whose band edge has d states."]}, "notes": ["Our DFT code calculated the response to a field and the vibrations at Γ by perturbation theory in revPBE, for the relaxed crystal, in its magnetic order and averaged over that order's domains."], "caution": "Some of these results are doubtful; see the notes after them.", "values": {"electronic_permittivity": 2.7, "static_permittivity": 14.8, "refractive_index": 1.643, "birefringence": 0.112, "lowest_optical_vibration_at_Γ_in_cm⁻¹": 42, "highest_vibration_at_Γ_without_the_longitudinal_shift_in_cm⁻¹": 411, "highest_vibration_at_Γ_with_the_longitudinal_shift_in_cm⁻¹": 431}, "structure": {"cell": {"a": 4.263, "b": 15.26, "c": 6.011}, "sites": [["Ba", "4a", 0, 0.1493, 0], ["Co", "4a", 0, 0.4147, 0.0478], ["F", "4a", 0, 0.0802, 0.5628], ["F", "4a", 0, 0.3015, 0.2367], ["F", "4a", 0, 0.3409, 0.7668], ["F", "4a", 0, 0.4699, 0.3718]], "relaxed_in": "revPBE", "starting_structure": "a measured one from the Crystallography Open Database"}, "notes_on_the_results": {"notes": ["Electronic permittivity ε∞, with the ions held: 2.89 along a, 2.52 along b and 2.69 along c, with a mean of 2.70. Well below the gap and above the vibrations, the mean gives a refractive index of 1.643, and the birefringence is 0.112. In revPBE, whose gaps are usually too narrow, the least direct gap is only 0.90 eV, so the index and the figures that follow from it may be too large. In our tests r²SCAN's ε∞ was 7% above measurement in GaAs, but 29% in Cu₂O, whose band edge has d states.", "Born charges in e, as means over directions: Ba +2.68 (principal values +2.31, +2.84 and +2.88), Co +2.27, F1 −1.23 (principal values −1.97, −0.99 and −0.73), F2 −1.28 (principal values −1.53, −1.20 and −1.10), F3 −1.26 (principal values −1.64, −1.22 and −0.93), F4 −1.18 (principal values −1.70, −0.93 and −0.91). For a shift and a field along c they are +2.71, +2.32, −0.95, −1.20, −1.53 and −1.35.", "Static permittivity, with the ions free and the cell held: 11.3 along a, 22.5 along b and 10.5 along c, with a mean of 14.8. Of the 12.1 that the ions add to the mean, 4.87 comes from the vibration at 42 cm⁻¹ (kinetic energy 57% Ba and 34% F) and 1.63 from that at 190 cm⁻¹ (60% F and 39% Co). The polar vibrations' mean frequency, weighted by what each adds and taken over inverse squares, is 61 cm⁻¹.", "Optical vibrations at Γ, without the longitudinal shift, run from 42 to 411 cm⁻¹, and number 33. The lowest one's kinetic energy is 57% Ba and 34% F, and the highest one's 97% F. With the field that a long polar wave brings, the highest frequency in any direction is 431 cm⁻¹, and that vibration's kinetic energy is 74% F and 23% Co."], "on_the_method": {"caveats": ["In revPBE, whose gaps are usually too narrow, the least direct gap is only 0.90 eV, so the index and the figures that follow from it may be too large."]}}, "run_times": {"this_calculation": ["Our DFT code, revPBE DFPT Γ-point phonons, permittivity and Born charges with their ground state (24 atoms, 60 k-points, 144-point k-mesh for the field's response in a reduced basis, spin-polarised): 43 min on 16 vCPUs (Intel Xeon)."]}}